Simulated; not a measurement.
{"formula": "SrCoNi", "space_group": "Imma", "property": "electric field gradients and quadrupole couplings", "method": {"name": "r²SCAN", "program": "our DFT code", "known_error": "In our tests on 74 crystals, none a known magnet or with a U, 83 quadrupole couplings lay typically 10% from the measured ones, but small ones can be far off, and in four salts with nearly degenerate d orbitals Fe's Mössbauer splittings were mostly 1.6 to 3 times too large."}, "notes": ["The gradients are for atoms at rest. Vzz is the tensor's principal value of largest size. A coupling is the size of eQVzz/h, for the isotope's tabulated quadrupole moment Q (Stone, IAEA, INDC(NDS)-0833, 2021).", "The gradient at Ni is less sure than the known error says. In our repeats of gradients over 0.3 × 10²¹ V/m² that passed our other checks, our DFT code's and VASP's sizes differed by over a quarter at 17 of 48 sites of Ni and 12 of 44 of Ir, against 4% of all others.", "The gradients are those of the magnetic state, whose order, uneven filling of the orbitals or slight distortion can give a site a gradient or an asymmetry that the structure's symmetry forbids. Where it makes a site's atoms differ, the largest is given. An NQR line leaves out the hyperfine field of that order, which would split it.", "The remaining notes are on the crystal's structure and ground state.", "r²SCAN puts the magnetic metals Cr, Fe and Co too low in energy beside many of their compounds, so one that has been made can seem unstable, most of all where that element is among its competing phases.", "r²SCAN can give a metal moments that are too large, or that the real one lacks, and can choose the wrong order."], "caution": "Some of these results are doubtful; see the notes after them.", "values": {"sites": {"Sr": {"Vzz_1e21_V_per_m2": -1.95, "asymmetry": 0.54, "isotope": "87Sr", "quadrupole_coupling_size_MHz": 14.4, "highest_NQR_line_MHz": 2.33}, "Ni": {"Vzz_1e21_V_per_m2": 2.77, "asymmetry": 0.46, "isotope": "61Ni", "quadrupole_coupling_size_MHz": 10.8, "highest_NQR_line_MHz": 5.6}, "Co": {"Vzz_1e21_V_per_m2": -6.25, "asymmetry": 0.6, "Vzz_axis": "towards a neighbouring Co", "isotope": "59Co", "quadrupole_coupling_size_MHz": 63.5, "highest_NQR_line_MHz": 13.1}}}, "structure": {"cell": {"a": 5.008, "b": 5.472, "c": 7.602}, "sites": [["Sr", "4e", 0, 0.25, 0.6218], ["Ni", "4a", 0, 0, 0], ["Co", "4c", 0.25, 0.25, 0.25]], "relaxed_in": "r²SCAN", "starting_structure": "a guess, made by putting other elements into a known structure and scaling its cell"}, "ground_state": {"method": "r²SCAN", "program": "our DFT code", "energy_above_hull_meV_per_atom": 296, "magnetic_order": "ferromagnetic"}, "notes_on_the_results": {"notes": ["By Löwdin's projections, Co's d orbitals hold 7.74 electrons, and dxy + dx²−y² − (dxz + dyz)/2 − dz² is −0.12, with z along the axis of Vzz. These counts move charge from anions to cations, so they compare only between sites with like neighbours, and to about 0.03 electron. A positive imbalance makes Vzz more positive, but uneven p orbitals, which aren't counted, often outweigh it.", "At Sr and Ni, a coarser mesh of k-points may change the gradient by up to a quarter, or by 0.04 × 10²¹ V/m² where it is small."]}, "run_times": {"this_property": ["Our DFT code, r²SCAN single point with electric field gradients, 2 runs (6 atoms, spin-polarised): 51 s (1,728 k-points) and 1.7 min (16×16×16 k-mesh) on 16 vCPUs (AMD EPYC).", "Our DFT code, r²SCAN single point (6 atoms, 10×10×10 k-mesh, spin-polarised): 37 s on 16 vCPUs (AMD EPYC).", "Together these used 51 vCPU-minutes."]}}